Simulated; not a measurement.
{"material": "amorphous Si₀.₆Hf₀.₄O₂ on InGaAs₂", "family": "amorphous insulators on silicon, germanium and other cubic channels", "design": {"channel": "InGaAs2", "host": "Si", "guest": "Hf", "share": 0.4, "nitrogen": 0}, "what": "one periodic stack of amorphous Si₀.₆Hf₀.₄O₂ and InGaAs₂(001), with two interfaces", "formula": "Ga24Hf20In24As40O112Si30", "method": "A stack is periodic, with two abrupt interfaces on InGaAs₂(001), and has no native oxide, interlayer, hydrogen or fixed charge. Both of the channel's faces end in Ga and In. The insulator has just enough extra anions to take the electrons of the faces' cut bonds. The channel is an unstrained, ordered cell of eight atoms, and not a random alloy. The insulator was melted and quenched between the faces by the learned potential PET-MAD, with every mass set to 25 u, under restraints that keep the channel whole, its back bonds free of anions, the anions apart and the film unpolarised. Then r²SCAN relaxed it for up to about eight steps at one k-point, with the channel's inner planes held, and lined up the two sides by the potentials at their atoms. The insulator's edges are medians over 6 cells of the glass alone, which PET-MAD quenched and r²SCAN relaxed. They are from PBE0 with 1/ε∞ of exact exchange, in one snapshot of PET-MAD's zero-point and 300 K vibrations. The channel's edges are HSE06's at r²SCAN's lattice, with the valence edge raised as spin–orbit coupling raises r²SCAN's. The code is our DFT code, but for the channel's lattice and spin–orbit shift and the glass's ε∞, which are VASP's.", "check_against_measurements": {"summary": "This method failed its check, against internal photoemission from one group on 12 channels and photoemission from seven groups on silicon. Between channels, a change in the insulator's conduction edge over the channel's valence edge was 0.68 eV off (root mean square), where 0.5 was allowed and predicting no change gives 0.70. A change of insulator was 0.69 eV off for electrons, against 0.64, and 0.87 for holes, against 0.92. Without silica, both were about twice as far off as predicting no change. Against internal photoemission, the conduction edges of insulators other than silica lay 0.5 eV too low on silicon, on average, and 0.5 eV too high on germanium. Barriers for holes were 0.7 eV too high on average, and Al₂O₃'s and HfO₂'s on silicon 0.9 to 2.3 eV too high. Nine of the alloy channels weren't compared, SiGe among them. The channel's gap, which the barrier for electrons subtracts, is unchecked, as are the density, the permittivity and the bonds.", "properties": {}}, "caveats": ["The potential feels no long-range field, and it sets where the ions near the interface end up, and so the interface's dipole. Melting eight pairs again in r²SCAN moved their mean barriers by up to 0.7 eV, and the standard errors leave that out.", "A stack has a gap if r²SCAN gives it over 0.3 eV at its one k-point. The others are averaged in, and the mean is unsound if they are the majority.", "By our own rule, a cell is partly crystallised if its cations' strongest Bragg peak is over half a perfect crystal's. Glassy ones have 0.15 to 0.4 of it, and some lie between.", "The hybrid's gaps of these glasses can miss those of real films by about 2 eV either way. Silica's is 9.9 eV against a measured 8.9 (Afanas'ev and Stesmans, 2000)."], "this_stack": {"electron_barrier_ev": 3.816, "hole_barrier_ev": 3.644, "r2scan_gap_at_one_k_point_ev": 1.26}, "mean_of_all_stacks": {"electron_barrier_ev": 3.613, "hole_barrier_ev": 3.847, "percent_with_a_gap": 100.0}, "partly_crystallised": false, "strongest_bragg_peak_of_the_cations": 0.176, "mean_atom_of_the_channel_faces": {"bonds_to_insulator_anions": 2.062, "bonds_to_insulator_cations": 0.125, "bonds_along_the_face": 0.0, "share_with_under_four_bonds": 0.062}, "largest_force_left_ev_angstrom": 0.45, "quench_ps": 13.8, "structure_from_learned_potential": {"lattice_angstrom": [[11.782, 0.0, 0.0], [0.0, 11.782, 0.0], [0.0, 0.0, 34.131]], "sites_fractional": [["Ga", 0.045, 0.0165, 0.4248], ["In", 0.2437, 0.2516, 0.4084], ["Ga", 0.9922, 0.5285, 0.4208], ["In", 0.2439, 0.7268, 0.4289], ["Ga", 0.4944, 0.0125, 0.4276], ["In", 0.7415, 0.2093, 0.4388], ["Ga", 0.4815, 0.456, 0.446], ["In", 0.7653, 0.7619, 0.4376], ["As", 0.0959, 0.3862, 0.3817], ["As", 0.3922, 0.123, 0.3793], ["As", 0.1281, 0.8684, 0.3852], ["As", 0.4027, 0.6123, 0.3954], ["As", 0.6157, 0.358, 0.3965], ["As", 0.8915, 0.121, 0.3902], ["As", 0.6109, 0.8697, 0.3933], ["As", 0.8634, 0.6394, 0.3827], ["Ga", 0.9919, 0.2473, 0.3435], ["In", 0.2497, 0.997, 0.3417], ["Ga", 0.9983, 0.751, 0.3437], ["In", 0.2562, 0.5065, 0.3466], ["Ga", 0.5097, 0.2556, 0.3437], ["In", 0.7475, 0.9955, 0.3475], ["Ga", 0.5017, 0.7474, 0.3477], ["In", 0.7382, 0.4904, 0.3468], ["As", 0.1151, 0.125, 0.302], ["As", 0.385, 0.375, 0.302], ["As", 0.1151, 0.625, 0.302], ["As", 0.385, 0.875, 0.302], ["As", 0.6151, 0.125, 0.302], ["As", 0.885, 0.375, 0.302], ["As", 0.6151, 0.625, 0.302], ["As", 0.885, 0.875, 0.302], ["Ga", 0.0, 0.0, 0.2589], ["In", 0.25, 0.25, 0.2589], ["Ga", 0.0, 0.5, 0.2589], ["In", 0.25, 0.75, 0.2589], ["Ga", 0.5, 0.0, 0.2589], ["In", 0.75, 0.25, 0.2589], ["Ga", 0.5, 0.5, 0.2589], ["In", 0.75, 0.75, 0.2589], ["As", 0.1151, 0.375, 0.2157], ["As", 0.385, 0.125, 0.2157], ["As", 0.1151, 0.875, 0.2157], ["As", 0.385, 0.625, 0.2157], ["As", 0.6151, 0.375, 0.2157], ["As", 0.885, 0.125, 0.2157], ["As", 0.6151, 0.875, 0.2157], ["As", 0.885, 0.625, 0.2157], ["Ga", 0.0, 0.25, 0.1726], ["In", 0.25, 0.0, 0.1726], ["Ga", 0.0, 0.75, 0.1726], ["In", 0.25, 0.5, 0.1726], ["Ga", 0.5, 0.25, 0.1726], ["In", 0.75, 0.0, 0.1726], ["Ga", 0.5, 0.75, 0.1726], ["In", 0.75, 0.5, 0.1726], ["As", 0.1151, 0.125, 0.1294], ["As", 0.385, 0.375, 0.1294], ["As", 0.1151, 0.625, 0.1294], ["As", 0.385, 0.875, 0.1294], ["As", 0.6151, 0.125, 0.1294], ["As", 0.885, 0.375, 0.1294], ["As", 0.6151, 0.625, 0.1294], ["As", 0.885, 0.875, 0.1294], ["Ga", 0.9972, 0.0024, 0.0907], ["In", 0.2476, 0.2574, 0.0858], ["Ga", 0.9964, 0.5054, 0.0863], ["In", 0.2489, 0.7537, 0.0852], ["Ga", 0.5009, 0.0009, 0.0849], ["In", 0.7462, 0.2543, 0.0851], ["Ga", 0.4928, 0.511, 0.0869], ["In", 0.7503, 0.7511, 0.084], ["As", 0.1188, 0.3925, 0.0425], ["As", 0.3856, 0.1344, 0.0403], ["As", 0.1065, 0.8873, 0.0444], ["As", 0.3877, 0.6401, 0.0398], ["As", 0.6188, 0.4, 0.0474], ["As", 0.8854, 0.117, 0.0491], ["As", 0.6213, 0.8847, 0.0403], ["As", 0.8827, 0.6216, 0.0397], ["Ga", 0.9851, 0.2605, 0.0111], ["In", 0.2042, 0.0532, 0.0067], ["Ga", 0.9874, 0.7653, 0.0023], ["In", 0.254, 0.5167, 0.9962], ["Ga", 0.5173, 0.2678, 0.006], ["In", 0.7706, 0.9955, 0.9964], ["Ga", 0.5222, 0.7531, 0.995], ["In", 0.72, 0.5287, 0.9936], ["O", 0.9398, 0.5253, 0.4708], ["O", 0.9806, 0.9465, 0.7702], ["O", 0.7708, 0.2312, 0.7174], ["Si", 0.5303, 0.1014, 0.4963], ["O", 0.8959, 0.9944, 0.5238], ["Si", 0.2775, 0.4001, 0.4871], ["O", 0.417, 0.7667, 0.8081], ["O", 0.984, 0.7734, 0.5076], ["O", 0.0961, 0.1761, 0.9794], ["Hf", 0.3704, 0.6135, 0.8058], ["Si", 0.5383, 0.6328, 0.6664], ["O", 0.1965, 0.3197, 0.7101], ["O", 0.2208, 0.4288, 0.781], ["Hf", 0.1662, 0.4565, 0.673], ["O", 0.6835, 0.6788, 0.4818], ["Hf", 0.6112, 0.5257, 0.7507], ["O", 0.4469, 0.9771, 0.7846], ["O", 0.1147, 0.549, 0.626], ["O", 0.8515, 0.6542, 0.6751], ["O", 0.173, 0.484, 0.4883], ["O", 0.8727, 0.8918, 0.4543], ["O", 0.8227, 0.0936, 0.9513], ["O", 0.3844, 0.0213, 0.6747], ["O", 0.5304, 0.4347, 0.8815], ["O", 0.1644, 0.4163, 0.5667], ["O", 0.5726, 0.89, 0.7239], ["O", 0.8115, 0.851, 0.6368], ["O", 0.0437, 0.3143, 0.9193], ["O", 0.0666, 0.9712, 0.4782], ["Hf", 0.3797, 0.3913, 0.9206], ["Si", 0.9254, 0.8595, 0.7398], ["O", 0.8057, 0.6566, 0.5983], ["O", 0.7333, 0.8412, 0.911], ["Si", 0.8868, 0.1355, 0.5237], ["O", 0.3029, 0.1947, 0.8161], ["Si", 0.8599, 0.2653, 0.8265], ["Hf", 0.022, 0.0626, 0.8064], ["O", 0.5852, 0.8467, 0.5748], ["O", 0.7272, 0.0138, 0.5935], ["O", 0.9793, 0.8872, 0.697], ["O", 0.1759, 0.8966, 0.9132], ["O", 0.5773, 0.5735, 0.5438], ["Si", 0.6659, 0.8219, 0.7507], ["O", 0.9872, 0.5581, 0.5589], ["O", 0.5349, 0.6624, 0.8836], ["Si", 0.7873, 0.9867, 0.6354], ["O", 0.1268, 0.4672, 0.8696], ["O", 0.9658, 0.8071, 0.906], ["O", 0.0953, 0.7377, 0.9645], ["O", 0.4223, 0.0312, 0.477], ["O", 0.2839, 0.5176, 0.9393], ["O", 0.692, 0.237, 0.6472], ["O", 0.6113, 0.0921, 0.4558], ["Si", 0.6875, 0.1634, 0.6873], ["O", 0.4664, 0.3579, 0.9668], ["Si", 0.1904, 0.0085, 0.885], ["Hf", 0.7508, 0.2397, 0.9559], ["O", 0.5824, 0.5283, 0.6922], ["Si", 0.8534, 0.5467, 0.5743], ["Hf", 0.1216, 0.5577, 0.7714], ["O", 0.0913, 0.6442, 0.436], ["O", 0.208, 0.32, 0.6364], ["O", 0.7371, 0.443, 0.939], ["O", 0.1351, 0.1137, 0.9088], ["Hf", 0.7723, 0.2851, 0.5995], ["O", 0.6832, 0.6825, 0.7463], ["O", 0.7806, 0.4616, 0.7302], ["O", 0.6159, 0.459, 0.4838], ["O", 0.7423, 0.2986, 0.8467], ["Hf", 0.0368, 0.9841, 0.6564], ["O", 0.4736, 0.6078, 0.6248], ["Si", 0.5001, 0.8788, 0.8128], ["Hf", 0.5864, 0.2705, 0.866], ["O", 0.6337, 0.3611, 0.7658], ["O", 0.8661, 0.8351, 0.9742], ["O", 0.1109, 0.937, 0.6074], ["O", 0.8836, 0.1302, 0.8269], ["O", 0.5455, 0.5543, 0.8152], ["O", 0.6526, 0.3295, 0.5657], ["Si", 0.0976, 0.7818, 0.9194], ["O", 0.6179, 0.6539, 0.9725], ["O", 0.3204, 0.0446, 0.8744], ["Si", 0.7966, 0.529, 0.908], ["O", 0.9577, 0.7306, 0.7502], ["O", 0.9646, 0.5274, 0.7788], ["O", 0.4, 0.4604, 0.4989], ["Hf", 0.5225, 0.3758, 0.5351], ["O", 0.6429, 0.7113, 0.6483], ["Si", 0.7819, 0.7164, 0.6415], ["Si", 0.0156, 0.3966, 0.8824], ["O", 0.258, 0.2822, 0.9403], ["O", 0.2265, 0.7223, 0.4894], ["O", 0.8663, 0.1876, 0.5665], ["Si", 0.2531, 0.744, 0.535], ["Si", 0.6032, 0.9816, 0.577], ["O", 0.1588, 0.127, 0.4404], ["Hf", 0.2336, 0.2606, 0.7693], ["Hf", 0.9007, 0.5868, 0.7273], ["Hf", 0.4697, 0.0252, 0.7291], ["O", 0.9184, 0.4838, 0.8941], ["O", 0.6475, 0.1851, 0.9968], ["O", 0.8474, 0.4349, 0.6011], ["O", 0.2659, 0.6587, 0.7498], ["Hf", 0.2661, 0.1916, 0.679], ["O", 0.3992, 0.3494, 0.5725], ["O", 0.6322, 0.2191, 0.9151], ["O", 0.7868, 0.5365, 0.5328], ["O", 0.4377, 0.5464, 0.752], ["O", 0.3321, 0.5502, 0.8609], ["O", 0.0145, 0.1812, 0.5107], ["O", 0.7964, 0.1862, 0.4936], ["Hf", 0.5672, 0.8117, 0.9047], ["O", 0.6258, 0.8439, 0.7957], ["O", 0.5696, 0.146, 0.7105], ["O", 0.5134, 0.1384, 0.8394], ["O", 0.3796, 0.7252, 0.55], ["O", 0.7888, 0.8762, 0.7401], ["O", 0.4437, 0.6985, 0.6943], ["O", 0.5152, 0.8991, 0.8593], ["O", 0.3995, 0.2631, 0.8803], ["Si", 0.2138, 0.964, 0.5788], ["O", 0.7199, 0.5494, 0.8689], ["Hf", 0.1589, 0.123, 0.4997], ["O", 0.3298, 0.3708, 0.4423], ["Si", 0.9508, 0.8998, 0.4938], ["O", 0.1199, 0.9908, 0.8454], ["Si", 0.1373, 0.2254, 0.9357], ["O", 0.871, 0.3276, 0.986], ["O", 0.2474, 0.2744, 0.5077], ["Si", 0.3598, 0.6135, 0.7187], ["O", 0.1546, 0.6834, 0.8931], ["O", 0.8261, 0.6474, 0.9309], ["O", 0.9051, 0.0571, 0.6345], ["O", 0.9734, 0.3212, 0.8459], ["O", 0.332, 0.9456, 0.6022], ["O", 0.3359, 0.1601, 0.7326], ["O", 0.1355, 0.0979, 0.6771], ["O", 0.2102, 0.0933, 0.5582], ["O", 0.2131, 0.874, 0.5431], ["O", 0.5821, 0.0391, 0.5345], ["Si", 0.1984, 0.5836, 0.8652], ["Si", 0.8455, 0.785, 0.9291], ["O", 0.0603, 0.5352, 0.7106], ["O", 0.5071, 0.2337, 0.5046], ["O", 0.0937, 0.1787, 0.7747], ["Hf", 0.059, 0.6175, 0.4953], ["Hf", 0.5174, 0.6947, 0.5787], ["Si", 0.3808, 0.1519, 0.8518], ["Si", 0.5825, 0.5511, 0.8622], ["Si", 0.6738, 0.5675, 0.5079], ["Hf", 0.2564, 0.2801, 0.5813], ["O", 0.4794, 0.8368, 0.9522], ["O", 0.3052, 0.5312, 0.6862], ["O", 0.1716, 0.6446, 0.5546], ["O", 0.3383, 0.1616, 0.6223], ["Si", 0.1142, 0.5373, 0.5798], ["O", 0.1867, 0.6353, 0.82], ["O", 0.7223, 0.0342, 0.6736], ["O", 0.8554, 0.3065, 0.7812], ["Si", 0.7601, 0.333, 0.7493], ["Si", 0.4, 0.0386, 0.6281], ["O", 0.5246, 0.0412, 0.6102]]}, "structure_after_r2scan": {"lattice_angstrom": [[11.782, 0.0, 0.0], [0.0, 11.782, 0.0], [0.0, 0.0, 34.131]], "sites_fractional": [["Ga", 0.0382, 0.0075, 0.426], ["In", 0.2367, 0.2403, 0.4098], ["Ga", 0.9826, 0.5176, 0.4207], ["In", 0.2351, 0.7142, 0.4297], ["Ga", 0.4909, 0.0041, 0.4275], ["In", 0.7375, 0.2025, 0.4401], ["Ga", 0.4724, 0.4408, 0.4475], ["In", 0.7576, 0.748, 0.4392], ["As", 0.0939, 0.3792, 0.3825], ["As", 0.3888, 0.1176, 0.3799], ["As", 0.1234, 0.8611, 0.3864], ["As", 0.3989, 0.6046, 0.3966], ["As", 0.611, 0.351, 0.3972], ["As", 0.889, 0.1177, 0.391], ["As", 0.6081, 0.8618, 0.394], ["As", 0.8592, 0.6347, 0.3827], ["Ga", 0.9897, 0.2434, 0.3433], ["In", 0.2449, 0.9913, 0.3423], ["Ga", 0.9948, 0.7473, 0.3438], ["In", 0.2524, 0.5021, 0.347], ["Ga", 0.5058, 0.2518, 0.3439], ["In", 0.7449, 0.9921, 0.3483], ["Ga", 0.4976, 0.743, 0.3477], ["In", 0.7337, 0.4854, 0.347], ["As", 0.1151, 0.125, 0.302], ["As", 0.385, 0.375, 0.302], ["As", 0.1151, 0.625, 0.302], ["As", 0.385, 0.875, 0.302], ["As", 0.6151, 0.125, 0.302], ["As", 0.885, 0.375, 0.302], ["As", 0.6151, 0.625, 0.302], ["As", 0.885, 0.875, 0.302], ["Ga", 0.0, 0.0, 0.2589], ["In", 0.25, 0.25, 0.2589], ["Ga", 0.0, 0.5, 0.2589], ["In", 0.25, 0.75, 0.2589], ["Ga", 0.5, 0.0, 0.2589], ["In", 0.75, 0.25, 0.2589], ["Ga", 0.5, 0.5, 0.2589], ["In", 0.75, 0.75, 0.2589], ["As", 0.1151, 0.375, 0.2157], ["As", 0.385, 0.125, 0.2157], ["As", 0.1151, 0.875, 0.2157], ["As", 0.385, 0.625, 0.2157], ["As", 0.6151, 0.375, 0.2157], ["As", 0.885, 0.125, 0.2157], ["As", 0.6151, 0.875, 0.2157], ["As", 0.885, 0.625, 0.2157], ["Ga", 0.0, 0.25, 0.1726], ["In", 0.25, 0.0, 0.1726], ["Ga", 0.0, 0.75, 0.1726], ["In", 0.25, 0.5, 0.1726], ["Ga", 0.5, 0.25, 0.1726], ["In", 0.75, 0.0, 0.1726], ["Ga", 0.5, 0.75, 0.1726], ["In", 0.75, 0.5, 0.1726], ["As", 0.1151, 0.125, 0.1294], ["As", 0.385, 0.375, 0.1294], ["As", 0.1151, 0.625, 0.1294], ["As", 0.385, 0.875, 0.1294], ["As", 0.6151, 0.125, 0.1294], ["As", 0.885, 0.375, 0.1294], ["As", 0.6151, 0.625, 0.1294], ["As", 0.885, 0.875, 0.1294], ["Ga", 0.0006, 0.9997, 0.0898], ["In", 0.2493, 0.2561, 0.0843], ["Ga", 0.9994, 0.5032, 0.0871], ["In", 0.2513, 0.7526, 0.0846], ["Ga", 0.5006, 0.0002, 0.0838], ["In", 0.7453, 0.2531, 0.0857], ["Ga", 0.4918, 0.5094, 0.086], ["In", 0.7501, 0.7505, 0.084], ["As", 0.1215, 0.3989, 0.042], ["As", 0.3827, 0.1279, 0.0384], ["As", 0.1087, 0.8833, 0.0425], ["As", 0.3859, 0.6369, 0.0386], ["As", 0.6148, 0.3919, 0.0473], ["As", 0.8849, 0.1163, 0.05], ["As", 0.6222, 0.8817, 0.0395], ["As", 0.8827, 0.6151, 0.0421], ["Ga", 0.9835, 0.2657, 0.0144], ["In", 0.2031, 0.0459, 0.0015], ["Ga", 0.9929, 0.751, 0.0039], ["In", 0.2324, 0.5435, 0.9919], ["Ga", 0.5186, 0.2578, 0.0044], ["In", 0.7772, 0.9881, 0.9969], ["Ga", 0.5318, 0.738, 0.9957], ["In", 0.7355, 0.5066, 0.995], ["O", 0.9296, 0.5106, 0.471], ["O", 0.9789, 0.9026, 0.781], ["O", 0.7656, 0.2045, 0.7146], ["Si", 0.5286, 0.0831, 0.4971], ["O", 0.8915, 0.9765, 0.5257], ["Si", 0.2695, 0.3819, 0.4897], ["O", 0.4168, 0.7397, 0.8094], ["O", 0.9799, 0.7566, 0.5088], ["O", 0.0961, 0.1856, 0.9835], ["Hf", 0.3734, 0.5856, 0.8067], ["Si", 0.541, 0.6166, 0.6686], ["O", 0.1964, 0.2887, 0.7108], ["O", 0.2146, 0.3938, 0.7821], ["Hf", 0.1677, 0.4264, 0.6735], ["O", 0.6793, 0.6561, 0.4828], ["Hf", 0.612, 0.5002, 0.7508], ["O", 0.4444, 0.9497, 0.7846], ["O", 0.1121, 0.5237, 0.6282], ["O", 0.8574, 0.6283, 0.6761], ["O", 0.1614, 0.4612, 0.4901], ["O", 0.8655, 0.8765, 0.4562], ["O", 0.8385, 0.0895, 0.954], ["O", 0.3847, 0.9926, 0.6735], ["O", 0.5399, 0.4144, 0.8816], ["O", 0.1559, 0.3922, 0.5687], ["O", 0.5752, 0.8642, 0.7248], ["O", 0.8224, 0.8275, 0.6402], ["O", 0.0344, 0.2688, 0.9133], ["O", 0.0603, 0.9567, 0.4793], ["Hf", 0.3812, 0.3824, 0.9185], ["Si", 0.9296, 0.8306, 0.7447], ["O", 0.7961, 0.6341, 0.6007], ["O", 0.7428, 0.8195, 0.9112], ["Si", 0.8811, 0.1171, 0.5254], ["O", 0.3031, 0.1704, 0.8172], ["Si", 0.8581, 0.2442, 0.8242], ["Hf", 0.0182, 0.0336, 0.8115], ["O", 0.5832, 0.8218, 0.5732], ["O", 0.7282, 0.9798, 0.5938], ["O", 0.9881, 0.8734, 0.7044], ["O", 0.1881, 0.8648, 0.9151], ["O", 0.5711, 0.5513, 0.5442], ["Si", 0.6675, 0.7962, 0.7517], ["O", 0.979, 0.5364, 0.562], ["O", 0.5438, 0.641, 0.8847], ["Si", 0.7869, 0.961, 0.6361], ["O", 0.1319, 0.4358, 0.8725], ["O", 0.9766, 0.783, 0.9089], ["O", 0.1048, 0.7035, 0.9669], ["O", 0.4223, 0.0112, 0.4778], ["O", 0.2979, 0.5154, 0.9395], ["O", 0.6774, 0.2097, 0.6461], ["O", 0.6065, 0.0852, 0.456], ["Si", 0.6788, 0.1359, 0.686], ["O", 0.4713, 0.338, 0.9626], ["Si", 0.1987, 0.9868, 0.8921], ["Hf", 0.7554, 0.2308, 0.9556], ["O", 0.5806, 0.5063, 0.6928], ["Si", 0.8454, 0.5247, 0.5765], ["Hf", 0.1214, 0.526, 0.7729], ["O", 0.0841, 0.6292, 0.4375], ["O", 0.204, 0.2914, 0.6371], ["O", 0.738, 0.4247, 0.9384], ["O", 0.1612, 0.0787, 0.926], ["Hf", 0.7614, 0.2669, 0.6003], ["O", 0.6825, 0.6565, 0.7478], ["O", 0.7805, 0.434, 0.7293], ["O", 0.6081, 0.4363, 0.4851], ["O", 0.7423, 0.2835, 0.8444], ["Hf", 0.0321, 0.9551, 0.658], ["O", 0.4813, 0.5962, 0.6262], ["Si", 0.4992, 0.8531, 0.8129], ["Hf", 0.5897, 0.2485, 0.8662], ["O", 0.6318, 0.3339, 0.7645], ["O", 0.8731, 0.8177, 0.975], ["O", 0.1079, 0.9079, 0.6092], ["O", 0.8808, 0.1094, 0.8288], ["O", 0.5509, 0.5325, 0.8158], ["O", 0.6441, 0.3173, 0.5672], ["Si", 0.1075, 0.7523, 0.9211], ["O", 0.6347, 0.6394, 0.978], ["O", 0.3238, 0.026, 0.8773], ["Si", 0.8032, 0.5088, 0.9081], ["O", 0.9628, 0.6991, 0.7504], ["O", 0.9633, 0.4985, 0.78], ["O", 0.3898, 0.4453, 0.5022], ["Hf", 0.512, 0.3574, 0.5368], ["O", 0.6486, 0.6978, 0.6563], ["Si", 0.7835, 0.6942, 0.6444], ["Si", 0.0155, 0.3676, 0.8805], ["O", 0.247, 0.2874, 0.9368], ["O", 0.2207, 0.696, 0.4905], ["O", 0.8527, 0.1659, 0.5684], ["Si", 0.2441, 0.7186, 0.5359], ["Si", 0.604, 0.9565, 0.576], ["O", 0.1514, 0.1173, 0.4424], ["Hf", 0.2294, 0.2261, 0.7695], ["Hf", 0.9043, 0.5558, 0.7276], ["Hf", 0.4662, 0.9958, 0.7286], ["O", 0.9239, 0.4568, 0.8958], ["O", 0.6511, 0.1772, 0.9961], ["O", 0.8403, 0.4139, 0.6042], ["O", 0.2656, 0.6267, 0.7511], ["Hf", 0.2647, 0.1618, 0.6786], ["O", 0.3919, 0.3324, 0.5756], ["O", 0.6441, 0.1946, 0.9139], ["O", 0.7797, 0.5141, 0.5349], ["O", 0.4387, 0.5181, 0.7533], ["O", 0.3372, 0.517, 0.8626], ["O", 0.0098, 0.1647, 0.5152], ["O", 0.7942, 0.1692, 0.4944], ["Hf", 0.5759, 0.793, 0.9039], ["O", 0.6256, 0.8183, 0.7966], ["O", 0.5637, 0.1195, 0.7109], ["O", 0.5148, 0.1159, 0.8404], ["O", 0.37, 0.7003, 0.5515], ["O", 0.7928, 0.8472, 0.7429], ["O", 0.4413, 0.6742, 0.6969], ["O", 0.5148, 0.8775, 0.8592], ["O", 0.4032, 0.2443, 0.8809], ["Si", 0.2075, 0.938, 0.5794], ["O", 0.729, 0.5327, 0.8688], ["Hf", 0.1515, 0.105, 0.5013], ["O", 0.3251, 0.3528, 0.4456], ["Si", 0.9456, 0.883, 0.4949], ["O", 0.1117, 0.9906, 0.8562], ["Si", 0.1371, 0.2117, 0.9378], ["O", 0.8656, 0.3301, 0.9893], ["O", 0.2427, 0.2556, 0.5111], ["Si", 0.3598, 0.5836, 0.7198], ["O", 0.1578, 0.6529, 0.8941], ["O", 0.8353, 0.625, 0.9324], ["O", 0.9024, 0.0352, 0.6374], ["O", 0.9714, 0.3067, 0.8414], ["O", 0.328, 0.9202, 0.6015], ["O", 0.3306, 0.1251, 0.7329], ["O", 0.1333, 0.0697, 0.6761], ["O", 0.2026, 0.0673, 0.5593], ["O", 0.2045, 0.8484, 0.5437], ["O", 0.5867, 0.0176, 0.5339], ["Si", 0.2032, 0.552, 0.867], ["Si", 0.8535, 0.7634, 0.9305], ["O", 0.0621, 0.5007, 0.7122], ["O", 0.4987, 0.2119, 0.5087], ["O", 0.0916, 0.141, 0.777], ["Hf", 0.0511, 0.5982, 0.4957], ["Hf", 0.511, 0.6739, 0.5772], ["Si", 0.3829, 0.1319, 0.8531], ["Si", 0.5912, 0.5307, 0.8623], ["Si", 0.6688, 0.5442, 0.5086], ["Hf", 0.2512, 0.2567, 0.5815], ["O", 0.4916, 0.8175, 0.9517], ["O", 0.3077, 0.5, 0.6873], ["O", 0.1633, 0.6209, 0.5564], ["O", 0.338, 0.1363, 0.6218], ["Si", 0.1066, 0.5137, 0.5817], ["O", 0.1915, 0.6015, 0.8217], ["O", 0.7146, 0.0069, 0.673], ["O", 0.8532, 0.2743, 0.778], ["Si", 0.7566, 0.3046, 0.747], ["Si", 0.3983, 0.0125, 0.6268], ["O", 0.5233, 0.014, 0.609]]}, "definitions": "The barrier for holes is the channel's valence edge less the insulator's, and that for electrons is the insulator's conduction edge less the channel's. By our own rule, the glass's valence edge passes over one filled level for every 20 anions, which in oxides usually puts it 0.2 to 0.7 eV under the highest, and with nitrogen can put it further. Its conduction edge passes over up to as many empty levels that are spread over fewer than ten atoms.", "run_times": ["r²SCAN and HSE06 on the channel's crystal in our DFT code (8 atoms): 279 s on 16 vCPUs (AMD EPYC).", "melt, quench and vibrations of the glass with PET-MAD, 6 runs (105 atoms): 2,410 to 2,754 s each on 4 vCPUs (AMD EPYC).", "r²SCAN relaxation of the glass in our DFT code, 6 runs (105 atoms): 123 to 707 s each on 16 vCPUs (AMD EPYC, Intel Xeon).", "levels of the glass in our DFT code, once with HSE06 and twice with dielectric-dependent PBE0, 6 runs (105 atoms): 325 to 522 s each on 16 vCPUs (AMD EPYC).", "melt and quench of the insulator on the channel with PET-MAD, 10 runs (250 atoms): 879 to 1,473 s each on 16 vCPUs (AMD EPYC, Intel Xeon).", "r²SCAN relaxation of the stack in our DFT code, 10 runs (250 atoms): 295 to 1,118 s each on 16 vCPUs (AMD EPYC, Intel Xeon)."]}